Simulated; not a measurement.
{"formula": "HfTe2", "space_group": "R-3m", "property": "orbital make-up of the electronic states", "method": {"name": "r²SCAN+rVV10, with Löwdin's projections of the states", "program": "our DFT code", "known_error": "In our tests on 61 crystals, our DFT code and VASP agreed within 0.05 eV on a centre and 1 point on a share nine times in ten, but another choice of orbitals often changes a share by 10 to 60% of itself, and typically moves a centre by 0.1 eV, or by 0.3 for an early metal's d and 0.7 for a metal's p."}, "notes": ["Our DFT code projects the states on free atoms' orbitals, made orthogonal by Löwdin's method, and our own script averages over energy, so counts and shares are approximate.", "A shell's centre is the mean energy of the middle 80% of its filled states, over all its element's atoms, and its marks are the means around their 10% and 90% points. Its count includes its share of the bonds, so a formally empty shell has one too.", "Energies are from the Fermi level, and states are counted down to −17 eV. A shell may have gaps between its marks, so its centre is a mean and needn't be a level. Weight in a distant band can pull a mark far out, and the centre too.", "Densities of states are of both spins, and are converged to about 5%, except beside narrow peaks and in dips. Those at the Fermi level are averaged over about 0.1 eV, so beside a steep edge they take in its tail.", "The rest of the states lies in shells that aren't named, such as most elements' outer s, or in no orbital, as between the atoms. Most metals' empty p shells aren't projected on, so their neighbours' counts and shares take in part of that weight.", "These states are calculated without spin–orbit coupling, which would split Hf 5d and Te 5p."], "values": {"filled_shells": {"Hf 5d": {"electrons_per_atom": 2.8, "centre_eV": null, "lower_mark_eV": null, "upper_mark_eV": -1.6}, "Te 5s": {"electrons_per_atom": 1.8, "centre_eV": -11.25, "lower_mark_eV": -12.0, "upper_mark_eV": -8.2}, "Te 5p": {"electrons_per_atom": 4.4, "centre_eV": -2.82, "lower_mark_eV": -4.6, "upper_mark_eV": -1.3}}, "states_at_the_fermi_level_per_eV_per_atom": 0.15, "mean_states_per_eV_per_atom_in_ranges_from_the_fermi_level": {"−1.5 to 0 eV": 0.35, "−0.3 to 0 eV": 0.091, "0 to 0.3 eV": 0.23, "0 to 1.5 eV": 0.47}, "shares_at_the_fermi_level_percent": {"Hf 5d": 54, "Te 5p": 41, "Te 5s": 1, "the rest": 4}, "states_at_the_fermi_level_per_eV_per_atom_of_its_element": {"Hf 5d": 0.24, "Te 5s": 0.003, "Te 5p": 0.09}}, "structure": {"cell": {"a": 3.976, "c": 20.884}, "sites": [["Hf", "3a", 0, 0, 0], ["Te", "6c", 0, 0, 0.2497]], "relaxed_in": "r²SCAN+rVV10", "starting_structure": "a calculated one from the Alexandria database"}, "ground_state": {"method": "r²SCAN+rVV10", "program": "our DFT code", "energy_above_hull_meV_per_atom": 12, "magnetic_order": "none"}, "notes_on_the_results": {"notes": ["Part of Hf 5d lies far down, among the s bands, which pull its lower mark down to −8.9 eV, and can pull its centre too, which comes out at −3.29 eV, so neither is given as a value.", "Within 1.5 eV of the Fermi level the density of states, per eV and atom and averaged over about 0.1 eV, is highest (0.90) at the lower end of that range. Within 1.5 eV of the Fermi level it is lowest (0.085) at −0.15 eV.", "The remaining notes are on the crystal's structure and ground state.", "The crystal's relaxation began in space group C2/m with 3 atoms in the primitive cell, and ended within 0.03 Å of the higher symmetry of space group R-3m.", "The crystal lies 12 meV per atom above another structure of this formula, one from the Materials Project in space group P-3m1.", "Spin–orbit coupling takes the ground state's density of states at the Fermi level from 0.15 to 0.20 per eV per atom."]}, "run_times": {"this_property": ["Our DFT code, r²SCAN+rVV10 single point with density of states (3 atoms, 605 k-points, 4,000-point k-mesh for the density of states): 25 s on 16 vCPUs (AMD EPYC)."]}}